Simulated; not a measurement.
{"series": "A free film of a compound in the phase α (corundum, R-3c) with (11-20) faces, 6 layers of cations thick, at its crystal's own lattice, bare", "what_changes": "the compound", "about": "These values are gathered from the members' own records, and the series may have further members that aren't given here. A pair of members is compared in the methods that have both. The methods disagree on it if two put it in opposite orders, each by more than any stated margin, and it's otherwise too close to tell if one is within that margin. Signs are counted likewise. A percentage is null where the mean size is within the margin. Agreement between methods doesn't show that they're right.", "quantities": [{"quantity": "the mean surface energy of its two faces, in J/m²", "methods_and_checks": ["Single points, in VASP unless another code is named, on r²SCAN+rVV10 structures that the learned potential PET-MAD searched, at 0 K with static nuclei. One-shot HSE06 is HSE06's energy and levels on r²SCAN+rVV10's orbitals, without self-consistency. r²SCAN+rVV10's bare surface energies, as means over Wulff shapes, against 17 measured on oxides, nearly all by calorimetry on powders: 28% off on average (our mark is 25%), and 7 are too large in size; the changes between them are 79% off (mark 50%), and 37 of 49 go the right way. This missed our marks. The measurements disagree too: monoclinic ZrO2 has 3.45 J/m² by its heat of solution (Radha et al., 2009), and 1.93 by that of adsorbing water (Drazin and Castro, 2015). r²SCAN+rVV10's shifts of the outer atoms, against 18 from diffraction on TiO2, Al2O3, MgO and ZnO: 64% off on average (our mark is 40%), and 12 are too large in size; 16 of 18 have the right sign. This missed our marks. A search with twice the effort, from another seed, found a lower form, by over 0.02 J/m², in 0 of 40 bare films that keep their phase. The largest gain was 0.00 J/m², or 0% of their mean surface energy. The records give the forms so found, but a film with no such start may have missed as much."], "members": [{"member": "Al2O3", "r²SCAN+rVV10": 2.533, "r²SCAN": 2.29, "PBEsol": 2.156, "LDA": 2.404, "one-shot HSE06": 2.127, "PBEsol in Quantum ESPRESSO": 2.217}, {"member": "Ga2O3", "r²SCAN+rVV10": 1.905, "r²SCAN": 1.626, "PBEsol": 1.457, "LDA": 1.761, "one-shot HSE06": 1.422}], "agreement": {"margin": 0.02, "all methods": {"on_each_member's_sign": {"agree": 2, "disagree": 0}, "on_each_pair's_order": {"agree": 1, "disagree": 0}}, "r²SCAN against r²SCAN+rVV10": {"on_each_member's_sign": {"agree": 2, "disagree": 0}, "on_each_pair's_order": {"agree": 1, "disagree": 0}, "mean_difference": -0.261, "mean_absolute_difference_as_percent_of_the_mean_size": 11.8, "mean_absolute_difference_in_changes_between_members_as_percent_of_their_mean_size": 5.7}, "PBEsol against r²SCAN+rVV10": {"on_each_member's_sign": {"agree": 2, "disagree": 0}, "on_each_pair's_order": {"agree": 1, "disagree": 0}, "mean_difference": -0.412, "mean_absolute_difference_as_percent_of_the_mean_size": 18.6, "mean_absolute_difference_in_changes_between_members_as_percent_of_their_mean_size": 11.3}, "LDA against r²SCAN+rVV10": {"on_each_member's_sign": {"agree": 2, "disagree": 0}, "on_each_pair's_order": {"agree": 1, "disagree": 0}, "mean_difference": -0.137, "mean_absolute_difference_as_percent_of_the_mean_size": 6.2, "mean_absolute_difference_in_changes_between_members_as_percent_of_their_mean_size": 2.4}, "one-shot HSE06 against r²SCAN+rVV10": {"on_each_member's_sign": {"agree": 2, "disagree": 0}, "on_each_pair's_order": {"agree": 1, "disagree": 0}, "mean_difference": -0.445, "mean_absolute_difference_as_percent_of_the_mean_size": 20.0, "mean_absolute_difference_in_changes_between_members_as_percent_of_their_mean_size": 12.3}}}, {"quantity": "the film's energy over the compound's usual crystal, in meV per cation", "methods_and_checks": ["Single points, in VASP unless another code is named, on r²SCAN+rVV10 structures that the learned potential PET-MAD searched, at 0 K with static nuclei. One-shot HSE06 is HSE06's energy and levels on r²SCAN+rVV10's orbitals, without self-consistency. r²SCAN+rVV10's bare surface energies, as means over Wulff shapes, against 17 measured on oxides, nearly all by calorimetry on powders: 28% off on average (our mark is 25%), and 7 are too large in size; the changes between them are 79% off (mark 50%), and 37 of 49 go the right way. This missed our marks. The measurements disagree too: monoclinic ZrO2 has 3.45 J/m² by its heat of solution (Radha et al., 2009), and 1.93 by that of adsorbing water (Drazin and Castro, 2015). r²SCAN+rVV10's shifts of the outer atoms, against 18 from diffraction on TiO2, Al2O3, MgO and ZnO: 64% off on average (our mark is 40%), and 12 are too large in size; 16 of 18 have the right sign. This missed our marks. A search with twice the effort, from another seed, found a lower form, by over 0.02 J/m², in 0 of 40 bare films that keep their phase. The largest gain was 0.00 J/m², or 0% of their mean surface energy. The records give the forms so found, but a film with no such start may have missed as much."], "members": [{"member": "Al2O3", "r²SCAN+rVV10": 468.3, "r²SCAN": 423.4, "PBEsol": 398.6, "LDA": 444.5, "one-shot HSE06": 393.2}, {"member": "Ga2O3", "r²SCAN+rVV10": 382.4, "r²SCAN": 355.9, "PBEsol": 318.1, "LDA": 348.5, "one-shot HSE06": 358.7}], "agreement": {"margin": 3.0, "all methods": {"on_each_member's_sign": {"agree": 2, "disagree": 0}, "on_each_pair's_order": {"agree": 1, "disagree": 0}}, "r²SCAN against r²SCAN+rVV10": {"on_each_member's_sign": {"agree": 2, "disagree": 0}, "on_each_pair's_order": {"agree": 1, "disagree": 0}, "mean_difference": -35.7, "mean_absolute_difference_as_percent_of_the_mean_size": 8.4, "mean_absolute_difference_in_changes_between_members_as_percent_of_their_mean_size": 21.4}, "PBEsol against r²SCAN+rVV10": {"on_each_member's_sign": {"agree": 2, "disagree": 0}, "on_each_pair's_order": {"agree": 1, "disagree": 0}, "mean_difference": -67.0, "mean_absolute_difference_as_percent_of_the_mean_size": 15.8, "mean_absolute_difference_in_changes_between_members_as_percent_of_their_mean_size": 6.3}, "LDA against r²SCAN+rVV10": {"on_each_member's_sign": {"agree": 2, "disagree": 0}, "on_each_pair's_order": {"agree": 1, "disagree": 0}, "mean_difference": -28.8, "mean_absolute_difference_as_percent_of_the_mean_size": 6.8, "mean_absolute_difference_in_changes_between_members_as_percent_of_their_mean_size": 11.8}, "one-shot HSE06 against r²SCAN+rVV10": {"on_each_member's_sign": {"agree": 2, "disagree": 0}, "on_each_pair's_order": {"agree": 1, "disagree": 0}, "mean_difference": -49.4, "mean_absolute_difference_as_percent_of_the_mean_size": 11.6, "mean_absolute_difference_in_changes_between_members_as_percent_of_their_mean_size": 59.8}}}, {"quantity": "the film's gap, in eV", "methods_and_checks": ["Single points, in VASP unless another code is named, on r²SCAN+rVV10 structures that the learned potential PET-MAD searched, at 0 K with static nuclei. One-shot HSE06 is HSE06's energy and levels on r²SCAN+rVV10's orbitals, without self-consistency. The crystals' ionisation energies in HSE06, one-shot or self-consistent, against 9 from photoemission on oxides and GaN: 7% off on average (our mark is 10%), and 3 are too large in size; the changes between them are 71% off (mark 50%), and 24 of 27 go the right way. This missed our marks. A search with twice the effort, from another seed, found a lower form, by over 0.02 J/m², in 0 of 40 bare films that keep their phase. The largest gain was 0.00 J/m², or 0% of their mean surface energy. The records give the forms so found, but a film with no such start may have missed as much. One-shot gaps are wider than self-consistent ones by 10% in TiO2, 32% in CeO2, and within 5% of them in our other compounds that had both."], "members": [{"member": "Al2O3", "r²SCAN+rVV10": 4.04, "one-shot HSE06": 5.07}, {"member": "Ga2O3", "r²SCAN+rVV10": 2.45, "one-shot HSE06": 3.58}], "agreement": {"margin": 0.05, "one-shot HSE06 against r²SCAN+rVV10": {"on_each_member's_sign": {"agree": 2, "disagree": 0}, "on_each_pair's_order": {"agree": 1, "disagree": 0}, "mean_difference": 1.08, "mean_absolute_difference_as_percent_of_the_mean_size": 33.3, "mean_absolute_difference_in_changes_between_members_as_percent_of_their_mean_size": 6.3}}}, {"quantity": "the crystal's ionisation energy through the film's faces, as their mean, in eV", "methods_and_checks": ["Single points, in VASP unless another code is named, on r²SCAN+rVV10 structures that the learned potential PET-MAD searched, at 0 K with static nuclei. One-shot HSE06 is HSE06's energy and levels on r²SCAN+rVV10's orbitals, without self-consistency. The crystals' ionisation energies in HSE06, one-shot or self-consistent, against 9 from photoemission on oxides and GaN: 7% off on average (our mark is 10%), and 3 are too large in size; the changes between them are 71% off (mark 50%), and 24 of 27 go the right way. This missed our marks. A search with twice the effort, from another seed, found a lower form, by over 0.02 J/m², in 0 of 40 bare films that keep their phase. The largest gain was 0.00 J/m², or 0% of their mean surface energy. The records give the forms so found, but a film with no such start may have missed as much. One-shot gaps are wider than self-consistent ones by 10% in TiO2, 32% in CeO2, and within 5% of them in our other compounds that had both."], "members": [{"member": "Al2O3", "r²SCAN+rVV10": 8.83, "one-shot HSE06": 9.64}, {"member": "Ga2O3", "r²SCAN+rVV10": 8.35, "one-shot HSE06": 9.13}], "agreement": {"margin": 0.05, "one-shot HSE06 against r²SCAN+rVV10": {"on_each_member's_sign": {"agree": 2, "disagree": 0}, "on_each_pair's_order": {"agree": 1, "disagree": 0}, "mean_difference": 0.795, "mean_absolute_difference_as_percent_of_the_mean_size": 9.3, "mean_absolute_difference_in_changes_between_members_as_percent_of_their_mean_size": 6.2}}}, {"quantity": "the mean surface stress, in N/m", "methods_and_checks": ["Single points, in VASP unless another code is named, on r²SCAN+rVV10 structures that the learned potential PET-MAD searched, at 0 K with static nuclei. One-shot HSE06 is HSE06's energy and levels on r²SCAN+rVV10's orbitals, without self-consistency. It hasn't been checked against measurements. A search with twice the effort, from another seed, found a lower form, by over 0.02 J/m², in 0 of 40 bare films that keep their phase. The largest gain was 0.00 J/m², or 0% of their mean surface energy. The records give the forms so found, but a film with no such start may have missed as much."], "members": [{"member": "Al2O3", "r²SCAN+rVV10": 1.94}, {"member": "Ga2O3", "r²SCAN+rVV10": 2.65}]}]}